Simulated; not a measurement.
{"formula": "Au6InSn", "space_group": "I4/mmm", "property": "Mössbauer parameters", "of": {"nucleus": "197Au"}, "method": {"name": "r²SCAN", "program": "dft", "known_error": "Those of linear gold(I) were 11 to 38% too small, and those of square-planar gold(III) up to 1.9 mm/s off, most of all where the measured one is near zero."}, "notes": ["Spin–orbit coupling is left out, which can move the gradients at and beside Au, In and Sn. In our tests it moved some heavy elements' by next to nothing, and Bi's in Bi₂Se₃ by over half."], "values": {"sites": {"Au1": {"isomer_shift_mm_per_s": null, "quadrupole_splitting_mm_per_s": -0.13, "Vzz_1e21_V_per_m2": -1.18, "asymmetry": 0, "Vzz_axis": "along c (along its bonds to In and Sn)"}, "Au2": {"isomer_shift_mm_per_s": null, "quadrupole_splitting_mm_per_s": -1.84, "Vzz_1e21_V_per_m2": -17.3, "asymmetry": 0.14, "Vzz_axis": "along c (towards a neighbouring Au)"}}}, "structure": {"cell": {"a": 5.219, "c": 11.281}, "sites": [["Au", "4e", 0, 0, 0.2478], ["Au", "8g", 0, 0.5, 0.1267], ["In", "2a", 0, 0, 0], ["Sn", "2b", 0, 0, 0.5]], "relaxed_in": "r²SCAN", "starting_structure": "a calculated one from the Alexandria database"}, "ground_state": {"method": "r²SCAN", "program": "dft", "energy_above_hull_meV_per_atom": 37, "magnetic_order": "none"}, "notes_on_the_results": {"notes": ["The parameters are for atoms at rest. Velocities are for the γ ray of 77.3 keV. The splitting has the sign of eQVzz, for the ground level's tabulated quadrupole moment Q of +547 mb (Stone, IAEA, INDC(NDS)-0833, 2021). A site's number counts its element's sites in the structure's order.", "At Au1 the isomer shift comes out as −0.03 mm/s.", "At Au2 the isomer shift comes out as +1.27 mm/s.", "By Löwdin's projections in the DFT code, Au1's d orbitals hold 9.74 electrons, and dxy + dx²−y² − (dxz + dyz)/2 − dz² is +0.06, with z along the axis of Vzz; Au2's d orbitals hold 9.71 electrons, and dxy + dx²−y² − (dxz + dyz)/2 − dz² is +0.01, with z along the axis of Vzz. These counts move charge from anions to cations, so they compare only between sites with like neighbours, and to about 0.03 electron. A positive imbalance makes Vzz more positive, but uneven p orbitals, which aren't counted, often outweigh it.", "The isomer shift is against a source in Pt, from the density at the nucleus by a straight line that is fitted to the measured shifts of 12 sites. It misses those by nearly a fifth of their range, so the shift isn't given as a value."]}, "run_times": {"this_property": ["r²SCAN single point with electric field gradients (8 atoms, 3,200 k-points): 1.9 min on 4 vCPUs (Intel Xeon).", "r²SCAN single point with electric field gradients on a coarser k-mesh as a check (8 atoms, 1,152 k-points): 40 s on 4 vCPUs (Intel Xeon).", "r²SCAN single point (8 atoms, 600 k-points): 20 s on 4 vCPUs (AMD EPYC).", "Together these used 12 vCPU-minutes."]}}